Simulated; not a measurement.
{"formula": "Ba8Bi5F", "space_group": "I-4", "property": "refractive index and optical absorption", "method": {"name": "r²SCAN with spin–orbit coupling, by independent particles, with the shift that would give HSE06's gap without the coupling, and without excitons, local fields or phonons", "program": "dft", "known_error": "In our tests it missed 15 measured gaps of compounds of Tl, Pb or Bi by 0.4 eV on average, mostly too low, and eight refractive indices were 4% too high."}, "notes": ["Each transition is smeared by 0.1 eV, which limits how well an onset is placed.", "The remaining notes are on the crystal's structure and ground state.", "The ground state's two gaps alone don't show whether spin–orbit coupling has inverted the bands.", "Without spin–orbit coupling, the gap in r²SCAN+rVV10 of a compound of Pb, Bi or Po can be far wider than the real one, as it is in PbTe and Bi₂Te₃.", "With spin–orbit coupling a gap in r²SCAN+rVV10 is usually too narrow, unless the bands are inverted, so it needn't be nearer the real one than the gap without."], "structure": {"cell": {"a": 10.367, "c": 10.703}, "sites": [["Ba", "8g", 0.0642, 0.1961, 0.2963], ["Ba", "8g", 0.0779, 0.3161, 0.9276], ["Bi", "2a", 0, 0, 0], ["Bi", "8g", 0.1255, 0.2485, 0.6161], ["F", "2c", 0, 0.5, 0.25]], "relaxed_in": "r²SCAN+rVV10", "starting_structure": "a calculated one from the Alexandria database"}, "values": {"refractive_index_at_long_wavelengths": 3.28, "electronic_permittivity": 10.8, "refractive_index_at_589_nm": 3.22, "refractive_index_at_589_nm_by_polarisation": {"across c": 3.14, "along c": 3.37}, "birefringence_at_long_wavelengths": 0.229, "birefringence_at_589_nm": 0.23, "abbe_number": null, "onset_of_direct_absorption_at_1_per_μm_eV": 0.74, "onset_above_band_gap_eV": 0.27, "onset_of_direct_absorption_at_10_per_μm_eV": 1.45, "direct_absorption_at_589_nm_per_μm": 30, "efficiency_of_an_ideal_solar_cell_0.5_μm_thick_by_direct_absorption_percent": 11.8}, "ground_state": {"method": "r²SCAN+rVV10", "program": "dft", "energy_above_hull_meV_per_atom": 99, "magnetic_order": "none"}, "notes_on_the_results": {"notes": ["Every transition is moved up by 0.14 eV, which without the coupling would make the least direct gap 0.87 eV, as in HSE06. The coupling narrows r²SCAN's least direct gap by 0.40 eV, to 0.33 eV, which the shift makes 0.47 eV. It narrows r²SCAN's band gap by 0.40 eV, and the same change turns the 0.87 eV in HSE06 into 0.47 eV.", "Some polarisation reaches 1 per μm at 0.59 eV, and at 0.94 eV all of them do, a spread of 0.35 eV. By axis, it is first reached at 0.94 eV across c and 0.59 eV along c.", "Up to 7 eV, the mean ε₂, smoothed by 0.1 eV, has peaks of 9.7 at 1.8 eV and 9.7 at 3.6 eV.", "Light of 589 nm lies above the direct gap, so the index there is the real part of a complex one, which we haven't tested and which can change fast with the wavelength. The mean index doesn't rise from 656 nm to 486, where it is 3.36 and 2.87, so it has no Abbe number.", "Sunlight (AM1.5G) offers 66.8 mA/cm² above the band gap of 0.47 eV, of which a film 500 nm thick on a mirror, with no reflection at its front, absorbs 59.4. With only the radiative loss of a perfect absorber with that gap, a film's efficiency would be 11.8%.", "Without the coupling, by the same functional and shift, absorption would reach 1 per μm at 1.17 eV, which is 0.30 eV above its band gap of 0.87 eV; the spread between polarisations would be 0.24 eV; at 589 nm the absorption would be 37 per μm and the index 3.47; a film's efficiency would be 23.8%."]}, "run_times": {"this_property": ["r²SCAN single point, 2 runs (14 atoms): 9 s (3×3×3 k-mesh) and 15 s (4×4×4 k-mesh) on 4 vCPUs (AMD EPYC).", "r²SCAN single point with band energies (14 atoms, 45 k-points, bands at 44 k-points): 18 s on 16 vCPUs (AMD EPYC).", "r²SCAN single point with band energies (14 atoms, 45 k-points, bands at 3 k-points): 24 s on 4 vCPUs (AMD EPYC).", "HSE06 single point with band energies (14 atoms, 3×3×3 k-mesh, bands at 4 k-points): 40 s on 16 vCPUs (AMD EPYC).", "r²SCAN+SOC single point with band energies (14 atoms, 3×3×3 k-mesh, with a search for the band edges over many further k-points): 21 s on 16 vCPUs (AMD EPYC).", "r²SCAN+SOC ground state and band symmetries (14 atoms, 4×4×4 k-mesh): 2.8 min on 16 vCPUs (AMD EPYC).", "r²SCAN+SOC single point with independent-particle optics (14 atoms, 108 k-points, 864-point k-mesh for the optics, 434 bands): 16 min on 16 vCPUs (AMD EPYC).", "r²SCAN single point with independent-particle optics (14 atoms, 108 k-points, 864-point k-mesh for the optics, 217 bands): 2.2 min on 16 vCPUs (AMD EPYC).", "r²SCAN single point with independent-particle optics (14 atoms, 4×4×4 k-mesh, 217 bands, k·p interpolation between the k-points): 3.0 min on 4 vCPUs (AMD EPYC).", "Together these used 6.1 vCPU-hours."]}}